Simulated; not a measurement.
{"formula": "CaNi2Sb2", "space_group": "C2/m", "property": "plasma frequency and Fermi velocity", "method": {"name": "r²SCAN", "program": "The DFT code and BoltzTraP2 26.3.1", "known_error": "In our tests on 28 metals, its plasma frequencies missed the measured ones by 13% in the median and were mostly too high, most of all in the magnets Fe and FeSn, at 1.7 and 2.6 times the measured."}, "notes": ["BoltzTraP2 interpolated the bands from 554 irreducible k-points. The sums over the Fermi surface are at 300 K, without spin–orbit coupling. The plasma frequency is Drude's, unscreened. All electrons are taken to have one mean free path λ, which isn't calculated. Correlations that make electrons heavier are left out."], "caution": "The crystal's structure or ground state is in some doubt; see the notes after the results.", "values": {"plasma_frequency_eV": 4.51, "rms_fermi_velocity_1e5_m_per_s": 5.84, "resistivity_times_mean_free_path_1e-16_ohm_m2": 14.6, "lowest_plasma_frequency_eV": 4.23, "highest_plasma_frequency_eV": 4.95, "resistivity_times_mean_free_path_along_best_axis_1e-16_ohm_m2": 13.4, "resistivity_times_mean_free_path_along_worst_axis_1e-16_ohm_m2": 15.6}, "structure": {"cell": {"a": 5.971, "b": 6.382, "c": 5.944, "beta": 117.02}, "sites": [["Ca", "2a", 0, 0, 0], ["Ni", "4h", 0, 0.2073, 0.5], ["Sb", "4i", 0.3917, 0, 0.7198]], "relaxed_in": "r²SCAN", "starting_structure": "a calculated one from the Alexandria database"}, "ground_state": {"method": "r²SCAN", "program": "dft", "energy_above_hull_meV_per_atom": 21, "magnetic_order": "none"}, "notes_on_the_results": {"notes": ["The plasma frequency is 4.95 eV at 5° from the normal to the ab plane, 4.33 along b and 4.23 at 5° from a, with a root mean square of 4.51. On their own k-mesh, these sums have 0.46 states per eV and atom at the Fermi level.", "The resistivity times λ is 13.4 × 10⁻¹⁶ Ω m² at 7° from the normal to the ab plane, 14.9 along b and 15.6 at 7° from a, with a harmonic mean of 14.6.", "The remaining notes are on the crystal's structure and ground state.", "Another structure of this formula, one from Alexandria in space group P4/nmm, lies 7 meV per atom below the crystal."]}, "run_times": {"this_property": ["r²SCAN single point with band energies (5 atoms, 504 k-points, bands at 222 k-points): 16 s on 4 vCPUs (AMD EPYC).", "r²SCAN single point with band energies, 2 runs (5 atoms, 504 k-points): 10 s (bands at 320 k-points) and 13 s (bands at 554 k-points) on 16 vCPUs.", "BoltzTraP2, band interpolation and Boltzmann transport, 2 runs (5 atoms, 3 bands): 7 s (222 irreducible k-points) and 8 s (554 irreducible k-points) on 4 vCPUs (AMD EPYC).", "Together these used 8.2 vCPU-minutes."]}}